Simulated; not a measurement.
{"formula": "Ti6CoIr5", "space_group": "Cmmm", "property": "altermagnetism and spin splitting", "method": {"name": "r²SCAN", "program": "dft", "known_error": "Its classing of a given order agreed with a second analysis for all 137 antiferromagnets in our tests, so it is as sure as the calculated order and structure."}, "notes": ["The values leave out spin–orbit coupling.", "The remaining notes are on the crystal's structure and ground state.", "r²SCAN puts the magnetic metals Cr, Fe and Co too low in energy beside many of their compounds, so one that has been made can seem unstable, most of all where that element is among its competing phases.", "r²SCAN can give a metal moments that are too large, or that the real one lacks, and can choose the wrong order."], "structure": {"cell": {"a": 4.193, "b": 12.583, "c": 6.669}, "sites": [["Ti", "4k", 0, 0, 0.2424], ["Ti", "8n", 0, 0.3345, 0.2473], ["Co", "2b", 0.5, 0, 0], ["Ir", "2c", 0.5, 0, 0.5], ["Ir", "4i", 0, 0.1652, 0], ["Ir", "4j", 0, 0.1676, 0.5]], "relaxed_in": "r²SCAN", "starting_structure": "a calculated one from the Alexandria database"}, "values": {"is_altermagnet": false, "largest_spin_moment_within_a_sphere_μB": 1.67}, "ground_state": {"method": "r²SCAN", "program": "dft", "energy_above_hull_meV_per_atom": 29, "magnetic_order": "antiferromagnetic"}, "notes_on_the_results": {"notes": ["In the calculated order, spins are parallel out to 6.63 Å, and opposed in all of the Co–Co pairs at 6.67 Å and in all at 7.88 Å. The real crystal's pattern can be another.", "It isn't an altermagnet, since a translation takes one spin's atoms to the other's, which makes the two spins' bands the same at every k-point. None of the orders that were searched is one."]}}